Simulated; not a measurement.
{"formula": "MgVBr4", "space_group": "P2/m", "property": "relaxed structure and formation energy", "method": {"name": "r²SCAN+U+rVV10 (U = 1 eV on V)", "program": "dft", "known_error": "On oxides and halides with a U in our tests, it missed measured formation enthalpies by 0.03 eV per atom and volumes by 2% on average. Its competing phases and elements may have used any of our builds. Put on one zero, their energies agreed within 0.13 meV per atom in nine of ten, but about one magnetic run in fifty ended in another state."}, "notes": ["A learned potential took the relaxation's first steps, and DFT finished it. No distortion of lower symmetry was looked for, except any that an order of spins or orbitals brings, so the crystal may be unstable against one.", "The hull is built from a list of measured and predicted phases of these elements, in the same method. Most of those were relaxed by a learned potential and then loosely by DFT, which in a few left the potential's cell as it was.", "The energies of the metals with a U, and of O₂, F₂ and Cl₂, each have a shift that is fitted to measured formation enthalpies.", "A label such as Br1 counts that element's sites, in the structure's order.", "The formation energy is relative to hcp Mg, V's fitted energy and solid Br₂.", "Our list of phases has no other structure of this formula, so none was compared.", "Its gap is called direct or indirect in the zone of the magnetic cell, which is twice as large as the crystal's primitive cell and folds its bands.", "In our tests on five chlorides and bromides, the gap in r²SCAN with a U was up to 1.5 eV too narrow.", "r²SCAN+U+rVV10 can choose the wrong magnetic order, or give one to a crystal that really has none."], "structure": {"cell": {"a": 6.603, "b": 3.796, "c": 6.233, "beta": 89.84}, "sites": [["Mg", "1a", 0, 0, 0], ["V", "1e", 0.5, 0.5, 0], ["Br", "2m", 0.3347, 0, 0.76], ["Br", "2n", 0.1683, 0.5, 0.2406]], "relaxed_in": "r²SCAN+U+rVV10 (U = 1 eV on V)", "before_relaxation": {"source": "a calculated one from the Alexandria database", "space_group": "P2/m", "cell": {"a": 6.646, "b": 3.856, "c": 7.08, "beta": 94.45}, "sites": [["Mg", "1a", 0, 0, 0], ["V", "1e", 0.5, 0.5, 0], ["Br", "2m", 0.3218, 0, 0.7916], ["Br", "2n", 0.1887, 0.5, 0.2124]]}}, "values": {"formation_energy_eV_per_atom": -1.46, "energy_above_hull_meV_per_atom": 0, "band_gap_eV": 3.29, "gap_is_direct": false, "least_direct_gap_eV": 3.31, "density_g_per_cm3": 4.2, "volume_Å3_per_atom": 26.04, "magnetic_order": "antiferromagnetic", "kind_of_order_is_decided_in_this_method": true, "net_moment_μB_per_formula_unit": 0.0, "dimensions_of_bonding": 2, "is_polar": false, "nearest_neighbours_Å": {"V–Br": 2.65, "Mg–Br": 2.66}, "neighbours": {"Mg": "6 Br at 2.66 Å [MgBr₆ octahedron]", "V": "6 Br at 2.65 Å [VBr₆ octahedron]", "Br1": "2 V at 2.65 Å and 1 Mg at 2.66 Å", "Br2": "1 V at 2.65 Å and 2 Mg at 2.66 Å"}, "shortest_distances_of_other_pairs_Å": {"Mg–Mg": 3.8, "V–V": 3.8, "Mg–V": 3.81}, "lowest_mixture_of_other_formulas": [{"formula": "Mg2VBr6", "space_group": "P-31m", "share_of_atoms": 0.75, "formation_energy_eV_per_atom": -1.544, "structure_is_by_analogy": true}, {"formula": "VBr2", "space_group": "P-3m1", "share_of_atoms": 0.25, "formation_energy_eV_per_atom": -1.209, "structure_is_from": "the Materials Project"}], "energy_above_that_mixture_meV_per_atom": 0}, "notes_on_the_results": {"notes": ["Through its 6 Br, Mg shares edges with 2 Mg and 4 V. Through its 6 Br, V shares edges with 4 Mg and 2 V.", "The strongest bonds, judged by their lengths, form layers, and the shortest contact between those is Br–Br at 3.90 Å.", "Occupations of the d shells' natural orbitals, out of 1 for each spin, with U = 1 eV on V: V, majority 0.99 × 3, 0.17 × 2 and minority 0.13 × 2, 0.03 × 3."]}, "run_times": {"relaxation_and_ground_state": ["The learned potential PET-OMat, first guess at the structure, which DFT may not use (6 atoms): 6 s on 4 vCPUs (AMD EPYC).", "r²SCAN+U+rVV10 single point, 18 runs: from 5 s (6 atoms, 60 k-points, light settings) to 18 s (6 atoms, 168 k-points, spin-polarised, light settings) on 4 vCPUs (Intel Xeon), summing to 3.5 min.", "r²SCAN+U+rVV10 single point, 7 runs (spin-polarised, light settings): from 5 s (12 atoms, 84 k-points) to 10 s (24 atoms, 15 k-points) on 16 vCPUs, summing to 48 s.", "r²SCAN+U+rVV10 relaxation, 6 runs (spin-polarised): from 5 s (6 atoms, 60 k-points, 2 steps) to 16 s (12 atoms, 120 k-points, 2 steps) on 16 vCPUs, summing to 56 s.", "r²SCAN+U+rVV10 single point with band energies, 3 runs (12 atoms, 120 k-points, spin-polarised): from 14 s (bands at 30 k-points) to 26 s (bands at 72 k-points) on 16 vCPUs (Intel Xeon), summing to 56 s.", "Together these used 57 vCPU-minutes."]}}